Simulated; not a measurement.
{"formula": "CrSbS3", "space_group": "P2_1/m", "property": "orbital make-up of the electronic states", "method": {"name": "r²SCAN+rVV10, with Löwdin's projections of the states", "program": "our DFT code", "known_error": "In our tests on 61 crystals, our DFT code and VASP agreed within 0.05 eV on a centre and 1 point on a share nine times in ten, but another choice of orbitals often changes a share by 10 to 60% of itself, and typically moves a centre by 0.1 eV, or by 0.3 for an early metal's d and 0.7 for a metal's p."}, "notes": ["Our DFT code projects the states on free atoms' orbitals, made orthogonal by Löwdin's method, and our own script averages over energy, so counts and shares are approximate.", "A shell's centre is the mean energy of the middle 80% of its filled states, over all its element's atoms, and its marks are the means around their 10% and 90% points. Its count includes its share of the bonds, so a formally empty shell has one too.", "Energies are from the valence-band top, and states are counted down to −17 eV. A shell may have gaps between its marks, so its centre is a mean and needn't be a level. Weight in a distant band can pull a mark far out, and the centre too.", "The shares of the highest filled and the lowest empty state are means over any states that are degenerate with them. Those within 0.3 eV can differ, since a flatter band nearby can outweigh that state.", "The rest of the states lies in shells that aren't named, such as most elements' outer s, or in no orbital, as between the atoms. Most metals' empty p shells aren't projected on, so their neighbours' counts and shares take in part of that weight.", "These states are calculated without spin–orbit coupling, which would split Sb 5p.", "The remaining notes are on the crystal's structure and ground state.", "Without a U, the gap in r²SCAN+rVV10 of a compound with moments on an open d shell can be several times too narrow.", "r²SCAN+rVV10 can choose the wrong magnetic order, or give one to a crystal that really has none."], "caution": "The crystal's structure or ground state is in some doubt; see the notes after the results.", "structure": {"cell": {"a": 6.513, "b": 3.62, "c": 9.01, "beta": 90.33}, "sites": [["Cr", "2e", 0.0708, 0.25, 0.1685], ["Sb", "2e", 0.4192, 0.25, 0.8013], ["S", "2e", 0.0751, 0.25, 0.6796], ["S", "2e", 0.3872, 0.25, 0.3366], ["S", "2e", 0.8008, 0.25, 0.9858]], "relaxed_in": "r²SCAN+rVV10", "starting_structure": "a calculated one from the Alexandria database"}, "values": {"filled_shells": {"Cr 3d": {"electrons_per_atom": 4.7, "centre_eV": -2.96, "lower_mark_eV": -6.1, "upper_mark_eV": -1.6}, "Sb 5s": {"electrons_per_atom": 1.8, "centre_eV": -9.08, "lower_mark_eV": -14.8, "upper_mark_eV": -1.8}, "Sb 5p": {"electrons_per_atom": 2.4, "centre_eV": null, "lower_mark_eV": null, "upper_mark_eV": -2.2}, "S 3p": {"electrons_per_atom": 4.6, "centre_eV": -3.88, "lower_mark_eV": -6.6, "upper_mark_eV": -1.8}}, "shares_within_0.3_eV_of_the_valence_band_top_percent": {"S 3p": 57, "Cr 3d": 21, "Sb 5s": 11, "Sb 5p": 6, "the rest": 6}, "shares_within_0.3_eV_of_the_conduction_band_bottom_percent": {"Cr 3d": 46, "S 3p": 29, "Sb 5p": 13, "Sb 5s": 2, "the rest": 11}, "shares_of_the_highest_filled_state_percent": {"S 3p": 64, "Cr 3d": 17, "Sb 5s": 13, "Sb 5p": 2, "the rest": 4}, "shares_of_the_lowest_empty_state_percent": {"Cr 3d": 56, "S 3p": 16, "Sb 5p": 12, "the rest": 15}, "other_spins_edge_below_the_valence_band_top_eV": 0.08, "other_spins_edge_above_the_conduction_band_bottom_eV": 0.44, "top_and_bottom_have_opposite_spins": false}, "ground_state": {"method": "r²SCAN+rVV10", "program": "our DFT code", "energy_above_hull_meV_per_atom": 83, "magnetic_order": "ferromagnetic", "kind_of_order_is_decided_in_this_method": false}, "notes_on_the_results": {"notes": ["Part of Sb 5p lies far down, among the s bands, which pull its lower mark down to −14.0 eV, and can pull its centre too, which comes out at −5.87 eV, so neither is given as a value.", "The remaining notes are on the crystal's structure and ground state.", "The crystal lies 83 meV per atom above another structure of this formula, one from the Materials Project in space group Pnma.", "The magnetic order is undecided, since the lowest states are too close to rank with confidence.", "The gap depends on the order: in r²SCAN+rVV10 and on the same k-points, another state, with opposed spins and no net moment, has a gap that is 0.20 eV wider."]}, "run_times": {"this_property": ["Our DFT code, r²SCAN+rVV10 single point with density of states (10 atoms, 160 k-points, 810-point k-mesh for the density of states, spin-polarised): 43 s on 16 vCPUs (AMD EPYC)."]}}